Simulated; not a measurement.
{"material": "amorphous Zr₉₁Hf₉ oxide", "family": "optical oxide films and glasses", "design": {"base": "Zr", "second": "Hf", "second_percent": 9, "third": null, "third_percent": 0, "fourth": null, "fourth_percent": 0}, "nominal_atomic_percent": {"Hf": 3.0, "O": 66.67, "Zr": 30.33}, "method": "The learned potential PET-MAD-S 1.6 cooled 6 melts of about 99 atoms (starting temperature 3600 to 4200 K) at 78 to 280 K/ps, with its pressure corrected to DFT's, to 45% of their starting temperature, and then to 300 K in a few ps. r²SCAN+rVV10 then relaxed each glass's atoms and volume at 0 K. Springs kept the hot anions from pairing. So fast a quench leaves more disorder than a real glass has, and the composition may really crystallise or unmix. VASP then calculated the cells in r²SCAN+rVV10 at one k-point, without spin. A cell counts as relaxed if no force is over 0.15 eV/Å. A learned potential proposes how the ions follow a strain or a field, and directions in which it slides are pinned. That can leave one cell's modulus a fifth too high. The moduli are Voigt's averages, an upper bound. Neighbours are counted within 1.32 times the cation's usual distance to its three nearest anions, and their means are over the cations. The mean bond length averages each kind of bond's median. The formation energy is from the elements' crystals and molecules, whose runs had their own cutoff and k-meshes, with no correction. The electrons' responses are plain r²SCAN's. The spectrum is of independent electrons on a finer mesh, with the empty bands raised by HSE06's shift. Tauc's line is fitted where α is 30,000 to 200,000 per cm, and no gap is given where it ends well below the cells' lowest transitions. The index is at 633 nm, from ε∞ in a finite field, with that spectrum's dispersion.", "check_against_measurements": {"summary": "Against measurements on dense films and bulk glasses of oxides and oxynitrides, this method's mean error, and its root-mean-square error in a change, were: density 1% low and 5% (45 cases); Young's modulus 18% low and 21% (29 cases); index 1% high and 3% (34 cases); dielectric constant κ 3% low and 37% (76 cases); Tauc gap 13% low and 23% (31 cases, and 1 with no value). Over amorphous materials of all sorts, they were 1% high and 2% for 50 bond lengths, and 1% high and 13% for 53 coordination numbers. No formation energy or thermal conductivity was compared.", "properties": {"density": {"bar": "met", "least_change_taken_as_resolved": "12%"}, "Young's modulus": {"bar": "missed, with an error in a change of 21% (23% among films), against a bar of 11% and 64% for predicting no change", "least_change_taken_as_resolved": "26%"}, "refractive index": {"bar": "missed, with an error in a change of 4.1% among films, against a bar of 3.5% and 19% for predicting no change", "least_change_taken_as_resolved": "7%"}, "dielectric constant κ": {"bar": "missed, with an error in a change of 37% (45% among films), against a bar of 15% and 90% for predicting no change", "least_change_taken_as_resolved": "57%"}, "Tauc gap": {"bar": "missed, with an error in a change of 23%, against a bar of 9% and 39% for predicting no change", "least_change_taken_as_resolved": "26%"}, "mean bond length": {"bar": "missed, with an error in a change of 2.7% among films, against a bar of 2% and 22% for predicting no change", "least_change_taken_as_resolved": "4%"}, "mean coordination number": {"bar": "missed, with an error in a change of 13% (15% among films), against a bar of 10% and 69% for predicting no change", "least_change_taken_as_resolved": "17%"}}}, "known_limit": "In the comparison with measurements, five of nine films with much La or Zr had a calculated κ of 1.6 to 1.8 times the measured one, though two of LaLuO₃ had a third too little. So a rise in κ that comes from adding either may not be real.", "density_g_per_cm3": {"mean": 5.953, "standard_error": 0.075, "cells": 6}, "youngs_modulus_gpa": {"mean": 153.481, "standard_error": 4.091, "cells": 6}, "refractive_index": {"mean": 2.221, "standard_error": 0.01, "cells": 4}, "static_dielectric_constant": {"mean": 25.387, "standard_error": 1.292, "cells": 4}, "tauc_gap_ev": {"mean": 5.072, "standard_error": 0.037, "cells": 4}, "mean_coordination": {"mean": 6.551, "standard_error": 0.108, "cells": 6}, "mean_bond_length_angstrom": {"mean": 2.133, "standard_error": 0.008, "cells": 6}, "formation_energy_ev_per_atom": {"mean": -3.676, "standard_error": 0.007, "cells": 6}, "reuss_lower_bound_on_youngs_modulus_gpa": 140.243, "neighbours": {"Hf": {"O": {"number": 6.444, "median_distance_angstrom": 2.122}}, "O": {"Hf": {"number": 0.293, "median_distance_angstrom": 2.122}, "Zr": {"number": 2.982, "median_distance_angstrom": 2.134}}, "Zr": {"O": {"number": 6.561, "median_distance_angstrom": 2.134}}}, "spectrum": {"note": "Near and below the gap it includes the defect states that so fast a quench leaves.", "photon_energy_ev": [4.1, 4.6, 5.1, 5.6, 6.1, 6.6, 7.1, 7.6, 8.1], "epsilon_2": [0.0, 0.0, 0.045, 0.525, 1.833, 3.73, 5.239, 6.059, 6.198]}, "notes_on_the_results": {"remarks": ["1 of the 6 melts showed Bragg peaks at first, and ended amorphous only when cooled again, faster.", "HSE06's highest filled and lowest empty levels at Γ, which may be a defect's, lie 4.80, 5.10, 5.11, 5.07 eV apart in the cells. It puts the six levels on each side of the gap 1.13 eV further apart, on average, than r²SCAN does.", "Tauc's line is fitted to the cells' mean r²SCAN spectrum of independent electrons, raised by that much, where α is 30,000 to 200,000 cm⁻¹. α first reaches 10,000 cm⁻¹ at 5.25 eV and 100,000 cm⁻¹ at 5.85 eV.", "The cells' own indices are 2.234, 2.195, 2.217, 2.237, and those cells' mean density is 6.055 g/cm³."]}, "run_times": ["melt and quench on the learned potential PET-MAD-S 1.6 (with VASP's single points, to correct its pressure), 6 runs (99 atoms): 3,370 to 7,354 s each on 4 vCPUs (AMD EPYC, Intel Xeon).", "r²SCAN+rVV10 relaxation in VASP, 6 runs (99 atoms): 320 to 938 s each on 16 vCPUs (AMD EPYC, Intel Xeon).", "r²SCAN response to a field in VASP, 4 runs (99 atoms): 1,298 to 2,286 s each on 16 vCPUs (AMD EPYC, Intel Xeon).", "r²SCAN+rVV10 force constants in VASP, 4 runs (99 atoms): 503 to 773 s each on 16 vCPUs (AMD EPYC).", "r²SCAN+rVV10 elastic constants in VASP, 6 runs (99 atoms): 793 to 1,262 s each on 16 vCPUs (AMD EPYC, Intel Xeon).", "HSE06 levels in VASP, 4 runs (99 atoms): 181 to 412 s each on 16 vCPUs (AMD EPYC, Intel Xeon).", "r²SCAN optical spectrum in VASP, 4 runs (99 atoms): 625 to 1,554 s each on 16 vCPUs (AMD EPYC, Intel Xeon)."]}